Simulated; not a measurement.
{"series": "Core levels of the products of the adsorption of the hydrides of Si, P, S and Cl on bare C54-TiSi₂(001)", "what_changes": "the element", "about": "These values are gathered from the members' own records, and the series may have further members that aren't given here. A pair of members is compared in the methods that have both. The methods disagree on it if two put it in opposite orders, each by more than any stated margin, and it's otherwise too close to tell if one is within that margin. Signs are counted likewise. A percentage is null where the mean size is within the margin. Agreement between methods doesn't show that they're right.", "quantities": [{"quantity": "shift of the named atom's line from the free molecule's, in eV", "methods_and_checks": ["Plane-wave PAW DFT in VASP 6.6.1, as the difference of total energies with and without a core hole, corrected on a surface for the hole's periodic images. Each functional takes the same structure, which r²SCAN+rVV10 in our DFT code relaxed, mostly from a learned potential's proposal. Each element's binding energies are tied to one measured line, so the functionals' agreement on their size shows little, and it's their changes between members that test them. The runs have a frozen core, and on our test molecules r²SCAN's 2p shifts of Al, Si, P and S were on average 6 to 7% larger than all-electron PySCF's, by up to 0.6 eV, and some metals' were off by as large a share or more. A small shift whose initial- and final-state parts nearly cancel can be off by a larger one. A member with unlike atoms of an element gives the sort that its note names. Unless the quantity names an element, that atom can be of another element from one member to the next, as the one that binds comes first. Outside metals each face has its own zero, its vacuum level, so a change of binding energy between faces includes that of their potentials, and spectra wouldn't show it as it stands. Members can differ in their site and coverage, and their own records have the known errors."], "members": [{"member": "PH3", "note": "2p3/2 of P in PH2, bonded to 2 H, and to Si and Ti of the surface; counted from free PH3's P bonded to 3 H; its sort is unchecked against measurements", "r²SCAN": -3.47, "RPBE": -3.57, "PBEsol": -3.36}, {"member": "H2S", "note": "2p3/2 of S in SH, bonded to H, and to Si and Ti of the surface; counted from free H2S's S bonded to 2 H; its sort is unchecked against measurements", "r²SCAN": -3.91, "RPBE": -4.03, "PBEsol": -3.81}, {"member": "HCl", "note": "2p3/2 of Cl, bonded to 2 Ti of the surface; counted from free HCl's Cl bonded to H; its own record has a doubt; its sort is unchecked against measurements", "r²SCAN": -4.88, "RPBE": -4.97, "PBEsol": -4.74}], "agreement": {"margin": 0.1, "all methods": {"on_each_member's_sign": {"agree": 3, "disagree": 0}, "on_each_pair's_order": {"agree": 3, "disagree": 0}}, "RPBE against r²SCAN": {"on_each_member's_sign": {"agree": 3, "disagree": 0}, "on_each_pair's_order": {"agree": 3, "disagree": 0}, "mean_difference": -0.103, "mean_absolute_difference_as_percent_of_the_mean_size": 2.5, "mean_absolute_difference_in_changes_between_members_as_percent_of_their_mean_size": 2.1}, "PBEsol against r²SCAN": {"on_each_member's_sign": {"agree": 3, "disagree": 0}, "on_each_pair's_order": {"agree": 3, "disagree": 0}, "mean_difference": 0.117, "mean_absolute_difference_as_percent_of_the_mean_size": 2.9, "mean_absolute_difference_in_changes_between_members_as_percent_of_their_mean_size": 2.8}}}, {"quantity": "shift from the substrate's own line, of a surface atom that the species has changed, in eV", "methods_and_checks": ["Plane-wave PAW DFT in VASP 6.6.1, as the difference of total energies with and without a core hole, corrected on a surface for the hole's periodic images. Each functional takes the same structure, which r²SCAN+rVV10 in our DFT code relaxed, mostly from a learned potential's proposal. Each element's binding energies are tied to one measured line, so the functionals' agreement on their size shows little, and it's their changes between members that test them. The runs have a frozen core, and on our test molecules r²SCAN's 2p shifts of Al, Si, P and S were on average 6 to 7% larger than all-electron PySCF's, by up to 0.6 eV, and some metals' were off by as large a share or more. A small shift whose initial- and final-state parts nearly cancel can be off by a larger one. A member with unlike atoms of an element gives the sort that its note names. Unless the quantity names an element, that atom can be of another element from one member to the next, as the one that binds comes first. Outside metals each face has its own zero, its vacuum level, so a change of binding energy between faces includes that of their potentials, and spectra wouldn't show it as it stands. Members can differ in their site and coverage, and their own records have the known errors."], "members": [{"member": "PH3", "note": "2p3/2 of surface Ti bonded to H and 8 Si, and to P of the species; its sort is unchecked against measurements", "r²SCAN": 0.5, "RPBE": 0.46, "PBEsol": 0.45}, {"member": "H2S", "note": "2p3/2 of surface Ti bonded to H and 8 Si, and to S of the species; its sort is unchecked against measurements", "r²SCAN": 0.62, "RPBE": 0.58, "PBEsol": 0.57}, {"member": "HCl", "note": "2p3/2 of surface Ti bonded to 5 Si, and to Cl of the species; its own record has a doubt; its sort is unchecked against measurements", "r²SCAN": 0.86, "RPBE": 0.79, "PBEsol": 0.8}], "agreement": {"margin": 0.1, "all methods": {"on_each_member's_sign": {"agree": 3, "disagree": 0}, "on_each_pair's_order": {"agree": 3, "disagree": 0}}, "RPBE against r²SCAN": {"on_each_member's_sign": {"agree": 3, "disagree": 0}, "on_each_pair's_order": {"agree": 3, "disagree": 0}, "mean_difference": -0.05, "mean_absolute_difference_as_percent_of_the_mean_size": 7.6, "mean_absolute_difference_in_changes_between_members_as_percent_of_their_mean_size": 8.3}, "PBEsol against r²SCAN": {"on_each_member's_sign": {"agree": 3, "disagree": 0}, "on_each_pair's_order": {"agree": 3, "disagree": 0}, "mean_difference": -0.0533, "mean_absolute_difference_as_percent_of_the_mean_size": 8.1, "mean_absolute_difference_in_changes_between_members_as_percent_of_their_mean_size": 2.8}}}]}